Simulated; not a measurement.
{"formula": "BaPaUO6", "space_group": "P-31c", "property": "effective masses", "method": {"name": "r²SCAN without spin–orbit coupling or phonons, as the bare bands' conductivity masses, averaged over each edge's carriers at 300 K", "program": "The DFT code and BoltzTraP2 26.3.1"}, "notes": ["A carrier's mass is the harmonic mean over directions.", "The distance to the next band is the least at one k-point, among the states within 0.1 eV of the edge.", "A density-of-states mass is that of one band with both spins which would hold as many carriers.", "The moments are held in their order, which a real crystal may have lost at 300 K. Another order, even of nearly the same energy, can halve or double a heavy mass.", "Values are capped at 50 mₑ. A heavier mass is only rough, and the interpolation's noise can make it far too light.", "In reality an actinide's 5f bands are much changed by spin–orbit coupling and by correlation, which are left out, so the figures for any edge that is made of them are only a rough guide.", "Coordinates of k are in the reciprocal axes of the conventional cell.", "The remaining notes are on the crystal's structure and ground state.", "Few compounds of Pa have been made, so a missing competing phase is likelier than usual.", "A partly filled 5f shell has several states in r²SCAN, and a calculation can end in one that is up to 0.1 eV per atom above the lowest, with another gap and another ranking of the magnetic orders.", "The ground state's moments on uranium are the spins alone, without the orbital moments that spin–orbit coupling brings. The real moments on uranium, and their order, may be quite different, or they may vanish.", "r²SCAN puts the filled 5f levels of uranium too high and the empty ones too low, so the real gap may be much wider than r²SCAN's, as it was by 1.5 to 2 eV in our tests of three dioxides.", "With spin–orbit coupling a gap in r²SCAN is usually too narrow, so it needn't be nearer the real one than the gap without.", "r²SCAN can choose the wrong magnetic order, or give one to a crystal that really has none."], "caution": "Some of these results are doubtful; see the notes after them.", "structure": {"cell": {"a": 5.999, "c": 10.642}, "sites": [["Ba", "2b", 0, 0, 0], ["Pa", "2c", "1/3", "2/3", 0.25], ["U", "2d", "2/3", "1/3", 0.25], ["O", "12i", 0.0033, 0.3778, 0.6484]], "relaxed_in": "r²SCAN", "starting_structure": "a calculated one from the Alexandria database"}, "values": {"electron_mass_mₑ": 4.9, "electron_masses_by_direction_mₑ": {"in the ab plane": 3.5, "along c": 21}, "electron_density_of_states_mass_mₑ": 4.9, "effective_density_of_conduction_states_at_300_K_per_cm3": 2.7e+20, "conduction_bottom_at": "Γ", "distance_to_the_next_conduction_band_of_its_spin_eV": 0.0, "distance_to_the_conduction_bottom_of_the_other_spin_eV": 0.2, "hole_mass_mₑ": "over 50", "hole_masses_by_direction_mₑ": {"in the ab plane": "over 50", "along c": "over 50"}, "hole_density_of_states_mass_mₑ": 30, "effective_density_of_valence_states_at_300_K_per_cm3": 4.1e+21, "valence_top_at": "near k = (0.33, 0.33, 0.33)", "distance_to_the_next_valence_band_of_its_spin_eV": 0.0, "distance_to_the_valence_top_of_the_other_spin_eV": 2.12}, "ground_state": {"method": "r²SCAN", "program": "dft", "energy_above_hull_meV_per_atom": 69, "magnetic_order": "ferromagnetic", "kind_of_order_is_decided_in_this_method": false}, "notes_on_the_results": {"notes": ["Two bands of one spin meet at the conduction bottom, to within 5 meV.", "The valence band comes within 0.02 eV of its top at Γ too.", "Holes, whose edge lies at a point near k = (0.33, 0.33, 0.33): 140 mₑ in the ab plane and 100 along c, with a harmonic mean of 120. Their band comes within 0.02 eV of that edge at Γ, where the gap counts as direct. Their density-of-states mass, that of one band with both spins which would hold as many carriers as all their valleys do, is 29.9 mₑ. Two bands of one spin meet at the edge, to within 5 meV. The other spin's edge lies about 2.12 eV lower.", "The gap of these bands, 1.50 eV, is well under HSE06's, 3.58, so their edges may be other states than the real ones, or have other shapes.", "The remaining notes are on the crystal's structure and ground state.", "The magnetic order is undecided, since the lowest states are too close to rank with confidence."], "on_the_method": {"known_error": "We have no test on magnets or on bands as narrow as its electrons' and holes', whose masses depend strongly on the functional, and whose real carriers often hop as small polarons."}}, "run_times": {"this_property": ["r²SCAN single point with band energies, 5 runs (18 atoms, 150 k-points, spin-polarised): from 16 s (bands at 1 k-point) to 79 s (bands at 320 k-points) on 16 vCPUs (Intel Xeon), summing to 3.8 min.", "BoltzTraP2, band interpolation and Boltzmann transport (18 atoms, 22 bands, 58 irreducible k-points): 8 s on 4 vCPUs (AMD EPYC).", "Together these used 62 vCPU-minutes."]}}